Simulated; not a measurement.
{"formula": "Ba2GeBiAs", "space_group": "P2_1/m", "property": "electric field gradients and quadrupole couplings", "method": {"name": "r²SCAN+rVV10", "program": "dft", "known_error": "In our tests on 74 crystals, 83 quadrupole couplings of various elements lay typically 10% from the measured ones, and within 25% four times in five, though small ones can be far off."}, "notes": ["The gradients are for atoms at rest. Vzz is the tensor's principal value of largest size. A coupling is the size of eQVzz/h, for the isotope's tabulated quadrupole moment Q (Stone, IAEA, INDC(NDS)-0833, 2021, and for Bi arXiv:2503.19488). A site's number counts its element's sites in the structure's order. The gradients are calculated with harder PAW data than usual, which can change the gradients at elements other than Bi by about a tenth.", "Spin–orbit coupling is left out, which can move the gradients at and beside Bi. In our tests it moved some heavy elements' by next to nothing, and Bi's in Bi₂Se₃ by over half."], "caution": "Some of these results are doubtful; see the notes after them.", "values": {"sites": {"Ba1": {"Vzz_1e21_V_per_m2": 11.1, "asymmetry": 0.32, "isotope": "137Ba", "quadrupole_coupling_size_MHz": 63.5, "highest_NQR_line_MHz": 32.3}, "Ba2": {"Vzz_1e21_V_per_m2": -5.77, "asymmetry": 0.27, "isotope": "137Ba", "quadrupole_coupling_size_MHz": 32.9, "highest_NQR_line_MHz": 16.7}, "Ge": {"Vzz_1e21_V_per_m2": -9.36, "asymmetry": 0.72, "isotope": "73Ge", "quadrupole_coupling_size_MHz": 44.4, "highest_NQR_line_MHz": 7.08}, "Bi": {"Vzz_1e21_V_per_m2": -62.3, "asymmetry": 1.0, "isotope": "209Bi", "quadrupole_coupling_size_MHz": 636, "highest_NQR_line_MHz": 96.9}, "As": {"Vzz_1e21_V_per_m2": 16.3, "asymmetry": 0.24, "isotope": "75As", "quadrupole_coupling_size_MHz": 123, "highest_NQR_line_MHz": 61.9}}}, "structure": {"cell": {"a": 7.725, "b": 4.728, "c": 10.344, "beta": 106.24}, "sites": [["Ba", "2e", 0.2339, 0.25, 0.407], ["Ba", "2e", 0.243, 0.25, 0.9806], ["Ge", "2e", 0.5277, 0.25, 0.8003], ["Bi", "2e", 0.6731, 0.25, 0.3103], ["As", "2e", 0.8395, 0.25, 0.8075]], "relaxed_in": "r²SCAN+rVV10", "starting_structure": "a calculated one from the Alexandria database"}, "ground_state": {"method": "r²SCAN+rVV10", "program": "dft", "energy_above_hull_meV_per_atom": 62, "magnetic_order": "none"}, "notes_on_the_results": {"notes": ["By Löwdin's projections, Bi's p orbital along the axis of Vzz holds 1.40 electrons, and the two across it 1.07 each on average. These counts move charge from anions to cations, so they compare only between sites with like neighbours, and to about 0.03 electron. In our tests such counts followed large changes of a gradient, but not always those of about 10%.", "At Ba1, Ba2, Ge and As, a coarser mesh of k-points may change the gradient by up to a quarter, or by 0.04 × 10²¹ V/m² where it is small.", "Where the asymmetry is near 1, Vzz's sign and axis say little.", "The remaining notes are on the crystal's structure and ground state.", "Spin–orbit coupling takes the ground state's density of states at the Fermi level from 0.13 to 0.15 per eV per atom."]}, "run_times": {"this_property": ["r²SCAN+rVV10 single point with electric field gradients, 2 runs (10 atoms, 800 eV cutoff): 79 s (540 k-points) and 2.5 min (1,134 k-points) on 16 vCPUs (AMD EPYC).", "r²SCAN+rVV10 single point (10 atoms, 270 k-points): 23 s on 16 vCPUs (AMD EPYC).", "Together these used 68 vCPU-minutes."]}}